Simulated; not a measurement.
{"formula": "HfTe4", "space_group": "P4/mcc", "property": "electron–phonon coupling and superconductivity", "method": {"name": "Harmonic phonons and their coupling to the electrons by linear response in PBEsol, with spin–orbit coupling, and then the isotropic Eliashberg equations, with an assumed μ* of 0.13, the conventional value (arXiv:cond-mat/9604124), which we take at the phonons' root mean square energy", "program": "dft", "known_error": "In our tests on 11 heavy superconductors it gave 0.4 to 3.4 times the measured transition temperatures, and typically 0.8 times."}, "notes": ["The mesh of phonons stands for a supercell 12 Å wide. The electrons' smearing of 0.4 eV, with which the phonons were calculated, can hide a weak charge-density wave. For the sums over the Fermi surface, the phonons and their coupling were interpolated onto a much denser mesh.", "A transition temperature of zero means that none was found down to 0.1 K.", "It's in PBEsol since we don't run r²SCAN's linear response with spin–orbit coupling."], "caution": "Some of these results are doubtful; see the notes after them.", "values": {"electron_phonon_coupling_lambda": 0.26, "lambda_by_the_element_that_moves": {"Hf": 0.06, "Te": 0.2}, "three_lowest_branches_share_of_lambda_percent": 25, "most_strongly_coupled_share_of_the_zone_that_gives_half_of_lambda_percent": 30, "superconducting_temperature_K": 0.0, "superconducting_temperature_at_other_mu_star_K": {"0.10": 0, "0.16": 0}, "superconducting_temperature_anisotropic_K": 0.0, "sommerfeld_coefficient_with_phonon_enhancement_mJ_per_K2_per_mol_of_formula_units": 4.1, "states_of_both_spins_at_fermi_level_per_eV_per_atom": 0.28, "plasma_energy_eV": 2.3, "root_mean_square_fermi_speed_1e6_m_per_s": 0.46, "coupling_weighted_logarithmic_mean_phonon_energy_meV": 9.5, "coupling_weighted_root_mean_square_phonon_energy_meV": 12, "lambda_times_mean_square_phonon_energy_meV2": 36, "phonon_energy_below_which_half_of_lambda_lies_meV": 12, "highest_phonon_energy_meV": 22}, "structure": {"cell": {"a": 6.577, "c": 7.235}, "sites": [["Hf", "2a", 0, 0, 0.25], ["Te", "8m", 0.1396, 0.331, 0]], "relaxed_in": "r²SCAN+rVV10", "starting_structure": "a calculated one, made by putting other elements into a structure from the Materials Project or the Crystallography Open Database and relaxing it with the learned potential PET-OMat"}, "ground_state": {"method": "r²SCAN+rVV10", "program": "dft", "energy_above_hull_meV_per_atom": 20, "magnetic_order": "none"}, "notes_on_the_results": {"notes": ["The values aren't for the structure given, but for the one to which it relaxes again in PBEsol without dispersion forces or spin–orbit coupling, where its volume is 4.2% smaller.", "With an eighth of the points on the mesh for the Fermi surface, λ comes out 1% higher. The full mesh's density of states is within 3% of the converged one. The phonons' own mesh wasn't refined. At q = (0, 0, 0.5), q = (0.5, 0, 0) and q = (0.5, 0.5, 0.5) in the reciprocal axes of the cell that is given, where a distortion would double the primitive cell, the phonons are merely interpolated, so an instability there could be missed."]}, "run_times": {"this_property": ["PBEsol single point, 2 runs (10 atoms): 8 s (36 k-points) and 13 s (288 k-points) on 4 vCPUs.", "PBEsol relaxation (10 atoms, 128 k-points, 6 steps): 17 s on 4 vCPUs (Intel Xeon 6975P-C).", "PBEsol+SOC DFPT electron–phonon coupling with its ground state, Boltzmann resistivity and Eliashberg equations (10 atoms, 108 k-points, 4-point q-mesh, 2,048-point fine k- and q-mesh): 1.7 h on 60 vCPUs (Intel Xeon).", "Together these used 104 vCPU-hours."]}}